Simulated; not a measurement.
{"formula": "MgB2", "space_group": "P6/mmm", "property": "sound speeds, the Debye temperature, and rough estimates of the thermal conductivity", "method": {"name": "Christoffel's equation for sound, starting from the crystal as relaxed in vdW-DF-cx", "program": "VASP 6.6.1", "run_in": "vdW-DF-cx", "by_quantity": ["Debye temperature, longitudinal speed of sound, transverse speed of sound: vdW-DF-cx, from the elastic constants"], "in_general": "The elastic constants, from strained cells in the ground state's own method, give the speeds and the Debye temperature. Cahill's model gives the conductivity of a glass, and Slack's formula a rough one for the crystal, with no scattering calculated and the anharmonicity guessed from Poisson's ratio. In our test on 51 measured crystals, with r²SCAN's elastic constants, Slack's was typically off by a factor of 2.6, either way. The ground state's own program gives the stresses. Our own scripts fit the elastic constants to them, and apply the published formulas."}, "values": {"longitudinal_sound_speed_of_a_polycrystal_in_km/s": 10.77, "shear_sound_speed_of_a_polycrystal_in_km/s": 6.74, "Debye_mean_of_the_sound_speeds_in_km/s": 7.24, "highest_sound_speed_in_any_direction_in_km/s": 12.61, "lowest_sound_speed_in_any_direction_in_km/s": 5.27, "acoustic_impedance_of_a_polycrystal_in_MRayl": 28.5, "Debye_temperature_from_the_elastic_constants_in_K": 1014, "least_lattice_thermal_conductivity_at_300_K_by_Cahill's_model_in_W/(m_K)": 1.74, "lattice_thermal_conductivity_at_300_K_by_Slack's_formula_in_W/(m_K)": null}, "structure": {"cell": {"a": 3.081, "c": 3.51}, "sites": [["Mg", "1a", 0, 0, 0], ["B", "2d", "1/3", "2/3", 0.5]], "relaxed_in": "vdW-DF-cx", "starting_structure": "a measured one from the Crystallography Open Database"}, "notes_on_the_results": {"notes": ["Sound, from the elastic constants by VASP's vdW-DF-cx: in a polycrystal 10.77 km/s lengthwise and 6.74 in shear, from a bulk modulus of 146 GPa, a shear modulus of 120 GPa and a density of 2.64 g/cm³. Its acoustic impedance is 28.5 MRayl.", "The three waves' speeds in km/s are 12.61, 8.31 and 5.27 along a; 9.92, 5.27 and 5.27 along c. Over all directions they range from 5.27 to 12.61.", "Debye temperature: 1014 K, from a mean speed of 7.24 km/s, which is over the single crystal's directions and weights the slowest waves most.", "Cahill's model gives 1.74 W/(m K) at 300 K for the conductivity that its lattice would have as a glass, which is roughly the least that it could have.", "In vdW-DF-cx it is a metal, whose electrons carry and scatter heat, so Slack's estimate is left out."]}, "run_times": {"this_calculation": ["The learned potential PET-OMat, finite-difference Hessian to precondition DFT's relaxation, 4 runs (3 atoms): 1 to 8 s each on 4 vCPUs (AMD EPYC), summing to 17 s.", "VASP, vdW-DF-cx relaxation in a fixed cell for the elastic constants, 4 runs (3 atoms, 12,096 k-points): from 41 s (1 step) to 4.8 min (3 steps) on 16 vCPUs, summing to 11 min.", "Together these used 2.9 vCPU-hours."]}}